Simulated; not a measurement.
{"formula": "Ga7Se10", "space_group": "R32", "property": "point defect", "of": {"defect": "Cl on Se's site", "site": ["Se", "9d", 0.5861, 0, 0]}, "method": {"name": "HSE06 supercell at one k-point, with the atoms held where r²SCAN+rVV10 left them after a search in PBEsol, and corrected for its size", "program": "VASP 6.6.1, with our DFT code for the band gap and the permittivities, and pydefect 0.10.1 for the correction"}, "notes": ["Charges from +1 to −1 were calculated, in a supercell of 68 atoms whose images lie 13.3 Å apart. There, at one mean-value k-point, away from Γ, VASP relaxed twelve defect structures with PBEsol, and then, with r²SCAN+rVV10, the best at each charge that the defect held. A relaxation stops, often at its first step in the second functional, once it is predicted to gain under 4 meV more in the first or 8 meV in the second, and that gain is counted. One that runs out of steps may have up to 50 meV left. The size correction (after Kumagai and Oba) uses a static permittivity of 9.0 to 11.2 by axis. Of three sites it is on the one that is lowest at a charge of +1, by 0.51 and 0.72 eV in PBEsol. Its other charges were started only there, and on another site its levels may differ. Of the five sites that Se has, only three were calculated.", "Only the nearest neighbours are listed, so longer bonds may be left out.", "The remaining notes are on the crystal's structure and ground state.", "The gap in r²SCAN+rVV10 is typically 20 to 30% too narrow, by our tests."], "caution": "Some of these results are doubtful; see the notes after them.", "values": {"host_band_gap_eV": 2.55, "stable_charges": [1, -1], "further_charges_may_be_stable": true, "transition_levels": [{"charges": "+1/-1", "above_valence_band_eV": 1.81, "below_conduction_band_eV": 0.75}]}, "structure": {"cell": {"a": 13.298, "c": 16.694}, "sites": [["Ga", "6c", 0, 0, 0.0733], ["Ga", "18f", 0.0047, 0.4179, 0.7494], ["Ga", "18f", 0.0794, 0.1938, 0.2713], ["Se", "6c", 0, 0, 0.3306], ["Se", "9d", 0.5861, 0, 0], ["Se", "9e", 0.1749, 0, 0.5], ["Se", "18f", 0.0311, 0.465, 0.393], ["Se", "18f", 0.0557, 0.8648, 0.1311]], "relaxed_in": "r²SCAN+rVV10", "starting_structure": "a guess, made by putting other elements into another crystal's structure, and relaxing or resizing it with learned potentials"}, "ground_state": {"method": "r²SCAN+rVV10", "program": "our DFT code", "energy_above_hull_meV_per_atom": 3, "magnetic_order": "none"}, "notes_on_the_results": {"notes": ["VASP then ran HSE06 on three of the defect's structures and on the perfect cell, with the atoms held. Those are the states that were stable in r²SCAN or might become so, and the hybrid hasn't tested any other charge. The valence-band top is the perfect cell's highest level, moved by r²SCAN's step from its k-point to the true top, and the gap of 2.6 eV is HSE06's by our DFT code.", "As the Fermi level rises through the gap, the defect's charge goes from +1 to −1. (+1/−1) lies 1.81 eV above the valence-band top and 0.75 eV below the conduction-band bottom. It takes more than one electron at once, but there the charge 0 lies 0.07 eV higher, so near that a negative U isn't shown.", "Counting from the valence-band top, the study from r²SCAN+rVV10's energies, in the same gap, has (+1/−1) at 1.72 eV.", "At a charge of +1, it has 2 Ga at 2.38 Å, where Se had 2 Ga at 2.36 Å, and lies 0.4 Å off the site. At a charge of −1, it has 1 Ga at 2.22 Å, where Se had 2 Ga at 2.36 Å (of which 1 Ga is now 2.83 Å away), and lies 0.8 Å off the site.", "HSE06 often makes so wide a gap too narrow, by a few tenths of an eV or, in the widest, by over 2 eV, so levels may lie further from one edge or both than is given, and one just inside the true gap may be missed."], "on_the_method": {"known_error": "Twenty donors' levels were 0.13 eV from measured ones on average, but the eight deeper than 0.1 eV were 0.3 off and the worst 1.2."}}, "run_times": {"this_property": ["Our DFT code, r²SCAN single point (34 atoms, 3×3×3 k-mesh): 56 s on 4 vCPUs (AMD EPYC).", "Our DFT code, r²SCAN single point (34 atoms, 54 k-points): 32 s on 16 vCPUs (AMD EPYC).", "Our DFT code, r²SCAN single point with band energies, 2 runs (34 atoms, 3×3×3 k-mesh): 30 s (bands at 11 k-points) and 41 s (bands at 25 k-points) on 16 vCPUs (AMD EPYC).", "Our DFT code, HSE06 single point with band energies (34 atoms, 2×2×2 k-mesh, bands at 3 k-points): 4.3 min on 32 vCPUs (AMD EPYC).", "Our DFT code, r²SCAN single point with band energies (34 atoms, 3×3×3 k-mesh, bands at 4 k-points): 23 s on 16 vCPUs (AMD EPYC).", "Our DFT code, r²SCAN DFPT Γ-point phonons, permittivity and Born charges with their ground state (34 atoms, 3×3×3 k-mesh, further k-points of its own for the field's response): 6.1 min on 16 vCPUs (AMD EPYC).", "pydefect, finite-size charge corrections, 13 runs: 2 to 3 s each on 4 vCPUs, summing to 28 s.", "Its runs, timed or not, include those on the perfect crystal, and the semilocal search for the defect's structures."]}}